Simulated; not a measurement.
{"formula": "YMnIr", "space_group": "Imma", "property": "magnetic moments under pressure", "method": {"name": "r²SCAN, from cells of slightly less and more volume with the shape and atoms relaxed, at 0 K", "program": "dft", "known_error": "In our tests of r²SCAN on three strongly magnetic metals, the net moment's fall with pressure was within 12% of the measured one in two of them, but three times too small in YFe₂, and in 29 crystals whose d ln m/d ln V was 1 or more, another meta-GGA found no magnetic order in half, and typically differed by a factor of two in the rest."}, "notes": ["r²SCAN can give V, Cr or Mn moments that are too large, or that the real metal lacks, and may then make it far too soft. In one test, on ten metals in which a third or more of the atoms were of those elements and had at least 1 μB, three bulk moduli were 24 to 43% below the measured ones, and the rest within 18%.", "The values leave out spin–orbit coupling.", "The remaining notes are on the crystal's structure and ground state.", "r²SCAN can give a metal moments that are too large, or that the real one lacks, and can choose the wrong order.", "r²SCAN's large moments on Mn made several metals' volumes over 5% too large in our tests."], "values": {"log_moment_slope_with_log_volume": 0.91, "hydrostatic_bulk_modulus_GPa": 126}, "structure": {"cell": {"a": 5.133, "b": 5.625, "c": 7.461}, "sites": [["Y", "4e", 0, 0.25, 0.6268], ["Mn", "4c", 0.25, 0.25, 0.25], ["Ir", "4a", 0, 0, 0]], "relaxed_in": "r²SCAN", "starting_structure": "a calculated one, made by putting other elements into a structure from the Materials Project or the Crystallography Open Database and relaxing it with the learned potential PET-OMat"}, "ground_state": {"method": "r²SCAN", "program": "dft", "energy_above_hull_meV_per_atom": 0, "magnetic_order": "antiferromagnetic"}, "notes_on_the_results": {"notes": ["With 2% less and more volume (steps of 0.02 in ln V), and the shape and atoms relaxed, in the same magnetic order, the pressure changes by +2.62 and −2.42 GPa, which is a bulk modulus of 126 GPa. Each 1% of volume changes a by 0.45%, b by 0.31% and c by 0.24%.", "The integral of the spin density's size, which is 1.36 μB per atom, changes by −1.90% when squeezed and by +1.75% when stretched, so d ln m/d ln V is 0.91."]}, "run_times": {"this_property": ["r²SCAN relaxation in a fixed cell, 6 runs (6 atoms, 800 k-points, spin-polarised): from 20 s to 27 s (both of those: 3 steps) on 16 vCPUs (AMD EPYC), summing to 2.2 min."]}}